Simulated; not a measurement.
{"formula": "BaSr3Ti4O12", "space_group": "P4/mmm", "property": "vacancy", "of": {"defect": "Ti vacancy", "site": ["Ti", "2h", 0.5, 0.5, 0.1288], "charge": 0}, "method": {"name": "r²SCAN supercell, relaxed in a fixed cell", "program": "dft", "known_error": "In 25 pure metals the vacancy's energy was 0.3 eV from the measured one on average and up to 1.1 eV off, and five vacancies other than O's in compounds with a gap were 0.2 to 1.1 eV too low; no alloy or metallic compound was checked, and of magnetic compounds only two oxides, whose O vacancies were 0.3 and 0.9 eV too high."}, "notes": ["Those differ slightly, which adds to the error of any difference between the runs, and can by itself fail a check.", "It is in a supercell of 100 atoms that repeats every 8.8 Å.", "In the compound the chemical potential of Ti is at most its element's, and wherever it is lower, the vacancy costs less by as much.", "Only the neutral defect was calculated, though in a crystal with a gap a charged one may cost less.", "An element's sites are numbered in the order in which the structure lists them.", "The remaining notes are on the crystal's structure and ground state.", "The gap in r²SCAN is typically 20 to 30% too narrow, by our tests."], "structure": {"cell": {"a": 3.929, "c": 15.716}, "sites": [["Ba", "1a", 0, 0, 0], ["Sr", "1b", 0, 0, 0.5], ["Sr", "2g", 0, 0, 0.2524], ["Ti", "2h", 0.5, 0.5, 0.1288], ["Ti", "2h", 0.5, 0.5, 0.3762], ["O", "1c", 0.5, 0.5, 0], ["O", "1d", 0.5, 0.5, 0.5], ["O", "2h", 0.5, 0.5, 0.2522], ["O", "4i", 0, 0.5, 0.1305], ["O", "4i", 0, 0.5, 0.3762]], "relaxed_in": "r²SCAN", "starting_structure": "a calculated one from the Materials Project"}, "values": {"formation_energy_with_its_atom_put_in_its_element_eV": 13.58, "element_as": "ω-Ti (space group P6/mmm, lower in r²SCAN than its usual form)", "change_of_net_moment_muB": 0.0}, "ground_state": {"method": "r²SCAN", "program": "dft", "energy_above_hull_meV_per_atom": 4, "magnetic_order": "none"}, "notes_on_the_results": {"notes": ["Of the sites that DFT relaxed, the cheapest is Ti1. With no atom moved, it would take 18.25 eV in a run without spin, and perhaps far less with spin.", "Relaxing moves the nearest atoms: 6 O by between 0.88 Å inwards and 0.26 Å outwards. That counts only the distance from the site, and the whole move is up to 1.54 Å. The distances that shorten by 0.4 Å or more, to under 3.6 Å, are 2 O–O from 2.76 to 1.45 Å, 1 O–Sr from 4.79 to 3.23 Å, 2 O–Ti from 4.36 to 3.53 Å, 1 O–O from 3.93 to 3.01 Å and 1 O–O from 3.93 to 3.47 Å.", "The crystal's gap in r²SCAN is 2.22 eV, and the vacancy leaves 2.0 electrons in it, about 0.3 eV above the valence band.", "The vacancy is set against the supercell relaxed without it, which lies 0.08 eV under the undistorted crystal. A learned potential (PET-OMat) gave DFT its first guesses. It also pushed the atoms around this vacancy to look for other minima, and the lowest that it reached in that way led DFT to the form that counts. Such a search can miss a still lower one. 12 further starting structures for DFT had a new bond or two between the vacancy's anions. Those gave no clearly lower form. Also relaxed: Ti2 from a starting structure with bonded anions, 0.25 eV higher (its largest move is O's 1.56 Å, its shortest new contact is O–O at 1.45 Å and its highest filled level lies about 0.4 eV above the valence band); Ti1 from a starting structure with bonded anions, 0.39 eV higher (its largest move is O's 1.59 Å, its shortest new contact is O–O at 1.44 Å and its highest filled level lies about 0.4 eV above the valence band); Ti2 from a pushed guess, 0.42 eV higher (its largest move is O's 1.10 Å and its shortest new contact is O–O at 1.23 Å); Ti2 from a starting structure with bonded anions, 1.19 eV higher; Ti1 from a starting structure with bonded anions, 1.32 eV higher; Ti1 from a starting structure with bonded anions, 1.60 eV higher; Ti2 from a starting structure with bonded anions, 1.71 eV higher; Ti1 from the undistorted crystal, 1.76 eV higher; Ti2 from the undistorted crystal, 2.11 eV higher; Ti2 from a starting structure with bonded anions, 2.14 eV higher; Ti1 from a starting structure with bonded anions, 2.41 eV higher."]}, "run_times": {"this_property": ["The learned potential PET-OMat, relaxations of a supercell with a vacancy (99 atoms, 2 defect positions): 3.2 min on 16 vCPUs (AMD EPYC).", "r²SCAN relaxation in a fixed cell, 20 runs (9 k-points): from 1.8 min (100 atoms, 8 steps) to 9.1 min (99 atoms, spin-polarised, 16 steps) on 16 vCPUs (AMD EPYC), summing to 81 min.", "r²SCAN single point, 38 runs: from 67 s (99 atoms, 9 k-points) to 6.1 min (99 atoms, 9 k-points, spin-polarised) on 16 vCPUs (AMD EPYC), summing to 64 min.", "r²SCAN single point, 2 runs (20 atoms): 21 s (45 k-points) and 30 s (90 k-points) on 4 vCPUs (AMD EPYC).", "r²SCAN single point, 5 runs (99 atoms, 9 k-points, spin-polarised): 10 to 26 min each on 32 vCPUs, summing to 89 min.", "r²SCAN single point (99 atoms, 9 k-points, spin-polarised): 7.3 min on 16 vCPUs (AMD EPYC).", "r²SCAN relaxation in a fixed cell (99 atoms, 9 k-points, spin-polarised, 31 steps): 1.9 h on 16 vCPUs (AMD EPYC).", "r²SCAN single point, with its SCF unconverged, 2 runs (99 atoms, 9 k-points, spin-polarised): 27 to 31 min each on 16 vCPUs (AMD EPYC).", "Together these used 135 vCPU-hours.", "Its runs, timed or not, include those on the perfect crystal, but not any shared ones behind its element's energy."]}}